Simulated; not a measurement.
{"title": "N in place of Sb, by its depth in GaSb(110)", "sort": "surface segregation", "process": "epitaxy on GaSb from the vapour, or its doping, pretreatment or contamination", "equation": "N (deep) + Sb (shallow) → N (shallow) + Sb (deep)", "surface": "GaSb(110): unreconstructed, and the face of cleavage rather than the usual one of growth. It is clean.", "series": [{"series": "surface segregation, as the dopant changes (its sublattice: anion sites; crystal: GaSb; face: (110); cover: none)", "what_changes": "the dopant", "here": "N"}, {"series": "surface segregation, as the crystal changes (dopant: N; its sublattice: anion sites; face: (110); cover: none)", "what_changes": "the crystal", "here": "GaSb"}], "method": {"slab": "The slab has 9 atomic layers, and was built at the bulk's r²SCAN+rVV10 lattice constants. Its lowest layer is held, as is the underside's ending of H. The top's reconstruction and cover were chosen, and weren't tested against others. The dopant was relaxed from the lattice's sites. No other form, such as an interstitial, was searched for. For this record DFT relaxed all but the 24 held atoms of the slab's 120 (Ga₅₄Sb₅₃NH₁₂), in a periodic cell of 12.95 by 12.21 Å at 90° (1.58 nm²) that is 32.5 Å high.", "dft": "Plane-wave PAW DFT in our DFT code, with a cutoff of 510 eV (around which the plane waves fade out), a 2×2 mesh of k-points shifted from Γ by 0.5 and 0.5 of a step, Gaussian smearing of 0.02 eV and a dipole correction. Structures were converged on r²SCAN+rVV10's own forces, to 0.03 eV/Å unless a doubt says otherwise, by our optimiser, in which a learned potential only chooses the next point. Each energy is then a single point with a search for lower electronic states, magnetic ones included. The values in HSE06-D3(BJ), rev-vdW-DF2 and RPBE are such single points on r²SCAN+rVV10's structures, and not those methods' own minima or saddles. RPBE has no dispersion term, so can put a state that dispersion binds, as it does a large adsorbed molecule, far too high.", "search": "Each slab was relaxed by DFT from the built lattice, with no search for rebuilt forms, so a lower form may exist."}, "known_errors": ["This sort of step missed our check against measurements. Against 6 measured segregation enthalpies on Si(001) and Ge(001), r²SCAN+rVV10 was off by 0.29 eV on average (53% of their mean size), and too low in 4. On the same structures the error was 0.30 eV (53%) in HSE06-D3(BJ), 0.26 eV (47%) in rev-vdW-DF2, 0.28 eV (51%) in RPBE. Of 9 differences over 0.3 eV between those cases, r²SCAN+rVV10 had the right sign in 8, and was off by 0.39 eV (72%) on average. The references are all one laboratory's, from growth that may not have reached equilibrium, and no compound was checked.", "On our structures, mostly of non-metals, VASP's single points repeated 133 of r²SCAN+rVV10's barriers to 0.008 eV on average (1% of their mean size), and 159 reaction energies to 0.012 eV (1%). A finer k-mesh moved such values by under 0.01 eV on average (under 1%), and by 0.17 eV at most.", "Segregation energies can depend more on the k-mesh than that average, where the dopant gives a carrier. A dopant can also give its carrier to the surface's own states, and its energy then needn't have levelled off by the deep reference's layer.", "Energies are electronic ones, extrapolated to no smearing, with no zero-point, thermal or entropy terms and no spin–orbit coupling. They hold for this slab and coverage, and the slab's size wasn't varied for this case."], "values": [{"quantity": "segregation energy to the top atomic layer", "definition": "The neutral slab's energy with the N atom there, less that with it in the sixth atomic layer, so it's negative where the shallower site is favoured. There is one N atom to 158 Å² of the face, so neither state is the dilute bulk's.", "eV": {"r²SCAN+rVV10": -0.75, "HSE06-D3(BJ)": -0.92, "rev-vdW-DF2": -0.47, "RPBE": -0.54}, "agreement": "The slab's 3 methods with dispersion agree on the sign, and span 0.45 eV, or 60% of r²SCAN+rVV10's value. RPBE, without dispersion, has the same sign as r²SCAN+rVV10."}, {"quantity": "segregation energy to the second atomic layer", "definition": "As for the value before, at this site.", "eV": {"r²SCAN+rVV10": -0.59, "HSE06-D3(BJ)": -0.66, "rev-vdW-DF2": -0.46, "RPBE": -0.46}, "agreement": "The slab's 3 methods with dispersion agree on the sign, and span 0.20 eV, or 34% of r²SCAN+rVV10's value. RPBE, without dispersion, has the same sign as r²SCAN+rVV10."}, {"quantity": "segregation energy to the third atomic layer", "definition": "As for the value before, at this site.", "eV": {"r²SCAN+rVV10": 0.02, "HSE06-D3(BJ)": -0.01, "rev-vdW-DF2": 0.06, "RPBE": 0.09}, "agreement": "The slab's 3 methods with dispersion lie on both sides of zero, and span 0.07 eV."}, {"quantity": "segregation energy to the fourth atomic layer", "definition": "As for the value before, at this site.", "eV": {"r²SCAN+rVV10": -0.1, "HSE06-D3(BJ)": -0.1, "rev-vdW-DF2": -0.09, "RPBE": -0.09}, "agreement": "The slab's 3 methods with dispersion agree on the sign, and span 0.01 eV. RPBE, without dispersion, has the same sign as r²SCAN+rVV10."}], "states": {"about": "All of these are r²SCAN+rVV10's, unless a key names another method. An atom's number is its place in the cell, and a bonded neighbour is any atom within about 1.3 times the sum of the covalent radii, which at a saddle can be a mere contact. A slab's gap and edges are those of the whole thin slab at its k-points, surface states and underside included, so they aren't the material's own. Those points omit Γ, so they can overstate even the slab's gap, and serve only to compare states. The dipole is the whole cell's, and is positive where its positive end is on top.", "each": [{"state": "N in the top atomic layer", "formula": "Ga₅₄Sb₅₃NH₁₂", "forms_relaxed_by_dft": 1, "bonded_neighbours_Å": {"N4": "Ga7 1.90, Ga8 1.90, Ga16 1.93"}, "bader_charges_e": {"N4": -1.53}, "gap_eV": {"r²SCAN+rVV10": 1.02, "HSE06-D3(BJ)": 1.37}, "band_edges_from_the_vacuum_eV": {"r²SCAN+rVV10": {"highest_filled": -4.8, "lowest_empty": -3.78}, "HSE06-D3(BJ)": {"highest_filled": -4.92, "lowest_empty": -3.55}}, "dipole_e_Å": 0.09, "positions_Å": "N4 2.16 4.57 23.90; Ga7 0.43 5.35 23.96; Ga8 3.89 5.35 23.96; Ga16 2.16 3.13 22.60"}, {"state": "N in the second atomic layer", "formula": "Ga₅₄Sb₅₃NH₁₂", "forms_relaxed_by_dft": 1, "bonded_neighbours_Å": {"N20": "Ga8 1.97, Ga32 2.06, Ga22 2.07, Ga23 2.07"}, "bader_charges_e": {"N20": -1.51}, "gap_eV": {"r²SCAN+rVV10": 0.93, "HSE06-D3(BJ)": 1.26}, "band_edges_from_the_vacuum_eV": {"r²SCAN+rVV10": {"highest_filled": -4.98, "lowest_empty": -4.05}, "HSE06-D3(BJ)": {"highest_filled": -5.1, "lowest_empty": -3.84}}, "dipole_e_Å": -0.04, "positions_Å": "Ga8 4.32 6.13 23.55; N20 4.32 7.56 22.19; Ga22 2.62 8.74 22.35; Ga23 6.01 8.74 22.36; Ga32 4.32 6.33 20.54"}, {"state": "N in the third atomic layer", "formula": "Ga₅₄Sb₅₃NH₁₂", "forms_relaxed_by_dft": 1, "bonded_neighbours_Å": {"N28": "Ga16 2.06, Ga40 2.06, Ga32 2.08, Ga31 2.08"}, "bader_charges_e": {"N28": -1.48}, "gap_eV": {"r²SCAN+rVV10": 0.86, "HSE06-D3(BJ)": 1.19}, "band_edges_from_the_vacuum_eV": {"r²SCAN+rVV10": {"highest_filled": -4.94, "lowest_empty": -4.08}, "HSE06-D3(BJ)": {"highest_filled": -5.06, "lowest_empty": -3.87}}, "dipole_e_Å": 0.0, "positions_Å": "Ga16 2.16 3.33 21.90; N28 2.16 4.51 20.22; Ga31 0.45 5.70 20.22; Ga32 3.87 5.70 20.22; Ga40 2.16 3.29 18.56"}, {"state": "N in the fourth atomic layer", "formula": "Ga₅₄Sb₅₃NH₁₂", "forms_relaxed_by_dft": 1, "bonded_neighbours_Å": {"N44": "Ga32 2.05, Ga56 2.06, Ga47 2.09, Ga46 2.09"}, "bader_charges_e": {"N44": -1.48}, "gap_eV": {"r²SCAN+rVV10": 0.84, "HSE06-D3(BJ)": 1.17}, "band_edges_from_the_vacuum_eV": {"r²SCAN+rVV10": {"highest_filled": -4.95, "lowest_empty": -4.11}, "HSE06-D3(BJ)": {"highest_filled": -5.08, "lowest_empty": -3.91}}, "dipole_e_Å": 0.0, "positions_Å": "Ga32 4.32 6.33 19.72; N44 4.32 7.54 18.07; Ga46 2.61 8.73 18.10; Ga47 6.03 8.73 18.10; Ga56 4.32 6.34 16.39"}, {"state": "N in the sixth atomic layer", "formula": "Ga₅₄Sb₅₃NH₁₂", "forms_relaxed_by_dft": 1, "bonded_neighbours_Å": {"N68": "Ga56 2.06, Ga80 2.07, Ga71 2.09, Ga70 2.09"}, "bader_charges_e": {"N68": -1.48}, "gap_eV": {"r²SCAN+rVV10": 0.85, "HSE06-D3(BJ)": 1.18}, "band_edges_from_the_vacuum_eV": {"r²SCAN+rVV10": {"highest_filled": -4.93, "lowest_empty": -4.09}, "HSE06-D3(BJ)": {"highest_filled": -5.06, "lowest_empty": -3.89}}, "dipole_e_Å": 0.01, "positions_Å": "Ga56 4.32 6.33 15.44; N68 4.32 7.52 13.75; Ga70 2.61 8.72 13.77; Ga71 6.03 8.72 13.77; Ga80 4.32 6.32 12.08"}]}, "run_times": ["r²SCAN+rVV10 relaxation in our DFT code, with the learned potential PET-MAD choosing the steps, 5 runs (120 atoms): 416 to 1,079 s each on 16 vCPUs (Intel Xeon).", "r²SCAN+rVV10 single point in our DFT code, with a search for lower electronic states, 5 runs (120 atoms): 574 to 784 s each on 16 vCPUs (AMD EPYC 9755, Intel Xeon 6975P-C).", "rev-vdW-DF2 single point in our DFT code, with a search for lower electronic states, 5 runs (120 atoms): 299 to 588 s each on 16 vCPUs (AMD EPYC, Intel Xeon).", "RPBE single point in our DFT code, with a search for lower electronic states, 5 runs (120 atoms): 345 to 718 s each on 16 vCPUs (AMD EPYC, Intel Xeon).", "HSE06-D3(BJ) single point in our DFT code, with a search for lower electronic states, 5 runs (120 atoms): 42 to 50 s each on one H100."]}